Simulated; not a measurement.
{"formula": "ZnGa2SiAs4", "space_group": "I-42m", "property": "self-trapping of a carrier as a small polaron", "of": {"carrier": "electron"}, "method": {"name": "r²SCAN supercell at one k-point, searched from several distortions in PBEsol, with the carrier's self-interaction avoided by taking its energy from an orbital of the distorted, neutral cell and its forces from a run with a twentieth of it", "program": "VASP 6.6.1, with our DFT code for the permittivities", "known_error": "In 34 cases in oxides and halides, of which only three were free holes, it agreed with measurement on whether a carrier traps itself."}, "notes": ["A starting distortion around a single atom was calculated for Ga and Si, and for no other element.", "The remaining notes are on the crystal's structure and ground state.", "The gap in r²SCAN is typically 20 to 30% too narrow, by our tests."], "values": {"trapping_energy_eV": 0.0}, "structure": {"cell": {"a": 5.637, "c": 11.126}, "sites": [["Zn", "2a", 0, 0, 0], ["Ga", "4d", 0, 0.5, 0.25], ["Si", "2b", 0, 0, 0.5], ["As", "8i", 0.2435, 0.2435, 0.3781]], "relaxed_in": "r²SCAN", "starting_structure": "a calculated one from the Alexandria database"}, "ground_state": {"method": "r²SCAN", "program": "our DFT code", "energy_above_hull_meV_per_atom": 1, "magnetic_order": "none"}, "notes_on_the_results": {"notes": ["The supercell has 48 atoms, and its images lie 10.5 Å apart. In that cell, at one mean-value k-point, away from Γ, VASP relaxed three starting distortions with PBEsol, in which none bound the electron, and then the likeliest of them with r²SCAN. In r²SCAN, at that k-point, the undistorted cell's lowest empty orbital is 39% on As, 30% on Ga, 16% on Zn and 14% on Si, counting only what lies within spheres about the atoms, which would miss much of it if it is s-like.", "No self-trapped electron was found. From the likeliest starting structure it spread too far to count as localised in both functionals, even when the forces that it exerts on the atoms were artificially increased. So the trapping energy is given as 0. A large polaron, wider than the cell, isn't ruled out."]}, "run_times": {"this_property": ["Our DFT code, r²SCAN single point (8 atoms, 75 k-points): 11 s on 4 vCPUs (AMD EPYC).", "Our DFT code, r²SCAN DFPT Γ-point phonons, permittivity and Born charges with their ground state (8 atoms, 147 k-points, 8×8×8 k-mesh for the density and further k-points of its own for the field's response): 42 s on 16 vCPUs (AMD EPYC).", "pydefect, finite-size charge corrections: 2 s on 4 vCPUs (AMD EPYC)."]}}